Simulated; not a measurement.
{"material": "amorphous Al₇₅Te₂₅ oxide", "nominal_atomic_percent": {"Al": 28.57, "O": 61.9, "Te": 9.52}, "how_its_cells_were_made": "The learned potential PET-MAD-S 1.6 cooled 6 melts of about 98 atoms (starting temperature 3100 to 3800 K) at 69 to 83 K/ps, with its pressure corrected to DFT's, to 45% of their starting temperature, and then to 300 K in a few ps. VASP, in r²SCAN+rVV10 without spin, then relaxed each glass's atoms and volume at 0 K. Springs kept the hot anions from pairing. So fast a quench leaves more disorder than a real glass has, and the composition may really crystallise or unmix.", "cell": "Number 3 of 6. One cell's values scatter about the glass's.", "atoms_in_the_cell": {"Al": 28, "O": 60, "Te": 9}, "structure": {"method": "A learned potential's quench, last relaxed in r²SCAN+rVV10 by our DFT code.", "cubic_cell_side_angstrom": 10.551, "positions_angstrom": {"Al": [[8.76, 0.27, 3.05], [7.66, 3.05, 3.89], [6.95, 4.44, 6.71], [6.26, 8.74, 2.66], [7.12, 2.08, 9.11], [5.92, 0.51, 4.47], [0.98, 0.13, 1.86], [7.23, 7.32, 0.08], [2.8, 1.33, 3.79], [2.27, 6.63, 10.04], [9.75, 5.58, 0.09], [8.0, 5.82, 2.6], [0.88, 10.1, 4.56], [4.8, 3.49, 4.68], [3.62, 5.53, 2.31], [8.29, 7.06, 7.73], [2.28, 2.55, 6.27], [9.38, 8.62, 5.7], [1.32, 9.43, 9.4], [6.76, 9.78, 7.37], [8.02, 3.1, 1.17], [3.95, 4.95, 7.42], [10.2, 2.49, 10.27], [4.25, 2.32, 8.74], [4.88, 7.42, 8.96], [5.48, 4.6, 10.28], [9.54, 5.43, 5.21], [3.6, 8.96, 3.7]], "O": [[0.97, 6.04, 5.16], [3.19, 2.78, 4.73], [1.94, 4.91, 2.82], [0.06, 6.7, 1.1], [9.57, 3.88, 0.61], [1.21, 5.11, 9.93], [3.56, 1.7, 7.23], [6.93, 5.99, 7.49], [1.17, 7.75, 9.32], [8.21, 8.03, 9.32], [0.82, 1.71, 0.76], [2.67, 6.67, 1.22], [5.57, 8.66, 8.01], [2.16, 0.48, 5.59], [2.42, 10.03, 8.19], [4.8, 4.87, 3.61], [3.81, 7.04, 3.42], [4.25, 4.46, 1.0], [0.62, 2.32, 5.91], [6.19, 0.27, 6.14], [5.22, 4.15, 6.26], [1.06, 1.05, 3.42], [6.81, 3.43, 10.44], [3.02, 8.54, 5.44], [3.27, 1.68, 2.06], [8.29, 1.91, 2.5], [0.58, 8.79, 5.85], [9.42, 5.75, 8.87], [9.57, 9.91, 4.43], [4.76, 4.01, 8.77], [7.55, 3.02, 7.64], [3.03, 2.1, 9.95], [9.71, 4.21, 6.56], [0.11, 3.09, 8.68], [10.34, 10.29, 9.28], [9.26, 6.86, 6.17], [1.88, 9.37, 3.18], [8.6, 1.71, 10.27], [5.56, 1.32, 9.16], [2.07, 9.95, 0.5], [7.05, 10.25, 3.3], [8.1, 8.78, 6.84], [7.77, 4.55, 5.07], [2.44, 3.99, 7.3], [3.88, 8.34, 10.1], [7.46, 4.18, 2.5], [5.38, 8.61, 4.32], [4.46, 9.21, 2.07], [7.72, 0.23, 8.54], [9.84, 10.2, 1.77], [8.69, 2.04, 4.95], [4.17, 0.21, 4.12], [3.53, 6.28, 8.69], [9.57, 5.85, 3.47], [8.2, 6.14, 0.87], [3.64, 6.16, 6.06], [6.02, 2.31, 4.2], [6.74, 8.71, 0.97], [6.75, 6.98, 3.08], [5.86, 6.36, 10.05]], "Te": [[9.45, 2.23, 6.65], [8.65, 10.04, 10.07], [1.89, 7.22, 6.31], [5.28, 6.63, 4.64], [4.04, 9.97, 0.41], [1.05, 6.59, 2.66], [2.44, 2.96, 0.93], [0.52, 4.89, 8.1], [3.57, 10.31, 6.73]]}}, "density": {"method": "The volume that VASP's r²SCAN+rVV10 gave after the learned potential's quench.", "known_error": "It was 4% from the measured density (root mean square) in 45 oxide glasses and dense films.", "g_per_cm3": 4.05}, "thermal_conductivity": {"method": "Calculated by the harmonic theory of Allen and Feldman, in r²SCAN+rVV10 without spin, by our plane-wave PAW DFT code. That relaxed the cell's atoms again at its volume, to 0.003 eV/Å, and found its force constants by perturbation theory, at 500 eV and Γ. They were interpolated to 4×4×4 wavevectors, with the long-ranged forces of the Born charges. A mode's diffusivity sums its couplings to the others by the heat flux, and we gave that sum's delta function a Gaussian's standard deviation of 1.4 meV, which is four spacings of the lower half of the modes. The modes have Bose–Einstein statistics, and the structure is frozen at every temperature. Anharmonicity, the long free paths of sound waves, any electrons' heat and a film's interfaces are left out.", "known_error": "It usually reads low, and it failed its check on films. For about 55 bulk oxide glasses at room temperature, it gave a median 0.8 of the measured value, and 0.65 to 1.1 for eight in ten. About a quarter of those were measured as diffusivities, which we multiplied by our own heat capacities. For 19 oxide and nitride films the median was 0.8 too, but that range was 0.5 to 1.6, and it predicted the changes between one laboratory's films no better than assuming none. In–Zn and In–Ga–Zn oxides read 0.45 to 0.75, and no oxide of Hf or Zr could be checked. Other temperatures are nearly unchecked, and the cold values can be much lower still, as Si₃N₄'s was at 100 K.", "at_300_k_w_per_m_k": 1.04, "along_x_y_and_z_at_300_k_w_per_m_k": [1.05, 0.991, 1.09], "by_temperature_w_per_m_k": {"100 K": 0.424, "150 K": 0.651, "200 K": 0.824, "250 K": 0.951, "300 K": 1.04, "400 K": 1.16, "500 K": 1.23, "600 K": 1.27}}, "dielectric_response": {"method": "Perturbation theory in r²SCAN+rVV10 by our DFT code, on a shifted 2×2×2 mesh, with the ions' part from the harmonic modes at Γ. One soft mode can dominate that part in a cell.", "known_error": "These weren't themselves checked against measurements. In 356 oxide cells both constants were a median 2% above those of a method in VASP, whose static constant erred by about 25% against measured oxides. That one was 1.6 to 1.8 times too high for five of nine films with much La or Zr, and only 0.4 to 0.6 of the four highest measured constants, those of Nb₂O₅, SrTa₂O₆, LaLuO₃ and a bismuth borate.", "electronic_dielectric_constant": 3.4, "static_dielectric_constant": 12.4, "mean_born_charges_e": {"Al": 2.9, "O": -1.97, "Te": 4.14}}, "run_times": ["r²SCAN+rVV10 relaxation, perturbation theory with a field and Allen–Feldman sums in our DFT code (97 atoms): 413 s on 16 vCPUs (AMD EPYC)."]}